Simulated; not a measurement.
{"formula": "Li4BiGaO6", "space_group": "C2", "property": "relaxed structure and formation energy", "method": {"name": "r²SCAN", "program": "dft", "known_error": "On oxides and halides in our tests, it missed measured formation enthalpies by 0.07 eV per atom and volumes by 1% on average. Its competing phases and elements may have used any of our builds. Put on one zero, their energies agreed within 0.13 meV per atom in nine of ten, but about one magnetic run in fifty ended in another state."}, "notes": ["A learned potential took the relaxation's first steps, and DFT finished it. No distortion of lower symmetry was looked for, except any that an order of spins or orbitals brings, so the crystal may be unstable against one.", "The values with spin–orbit coupling rest on a further run, with no atom moved. All the others leave it out. In our tests on four compounds of Pb, formation energies lay 0.12 eV per atom below measured enthalpies on average without the coupling, and 0.03 below with it.", "The hull is built from a list of measured and predicted phases of these elements, in the same method. Most of those were relaxed by a learned potential and then loosely by DFT, which in a few left the potential's cell as it was.", "Without spin–orbit coupling, which lowers free atoms of Tl, Pb, Bi and Po, the cohesive energy is too high.", "A label such as Li1 counts that element's sites, in the structure's order.", "Our list of phases has no other structure of this formula, so none was compared.", "The gap in r²SCAN is typically 20 to 30% too narrow, by our tests."], "structure": {"cell": {"a": 5.221, "b": 9.092, "c": 5.181, "beta": 109}, "sites": [["Li", "2a", 0, 0, 0], ["Li", "2a", 0, 0.3188, 0], ["Li", "2a", 0, 0.6851, 0], ["Li", "2b", 0, 0.1646, 0.5], ["Bi", "2b", 0, 0.4986, 0.5], ["Ga", "2b", 0, 0.8321, 0.5], ["O", "4c", 0.2254, 0.6715, 0.7366], ["O", "4c", 0.2387, 0.8371, 0.2661], ["O", "4c", 0.2416, 0.9851, 0.7335]], "relaxed_in": "r²SCAN", "before_relaxation": {"source": "a calculated one from the Open Quantum Materials Database", "space_group": "C2", "cell": {"a": 5.241, "b": 9.087, "c": 5.192, "beta": 109.5}, "sites": [["Li", "2a", 0, 0, 0], ["Li", "2a", 0, 0.3179, 0], ["Li", "2a", 0, 0.6775, 0], ["Li", "2b", 0, 0.1635, 0.5], ["Bi", "2b", 0, 0.4972, 0.5], ["Ga", "2b", 0, 0.831, 0.5], ["O", "4c", 0.2305, 0.6701, 0.7403], ["O", "4c", 0.2368, 0.8342, 0.2638], ["O", "4c", 0.2436, 0.9855, 0.738]]}}, "values": {"formation_energy_eV_per_atom": -1.847, "energy_above_hull_meV_per_atom": 9, "cohesive_energy_eV_per_atom": 4.22, "band_gap_eV": 2.77, "gap_is_direct": false, "least_direct_gap_eV": 2.9, "density_g_per_cm3": 5.75, "volume_Å3_per_atom": 9.69, "magnetic_order": "none", "formation_energy_with_spin_orbit_eV_per_atom": -1.81, "band_gap_with_spin_orbit_eV": 2.79, "least_direct_gap_with_spin_orbit_eV": 2.93, "dimensions_of_bonding": 3, "is_polar": true, "nearest_neighbours_Å": {"Ga–O": 2.0, "Li–O": 2.06, "Bi–O": 2.09}, "neighbours": {"Li1, Li2 and Li4": "6 O at 2.11 to 2.25 Å [LiO₆ octahedron, angles 83 to 101°]", "Li3": "6 O (2 at 2.06, 2 at 2.08 and 2 at 2.41 Å) [LiO₆ octahedron, uneven bonds, angles 82 to 98°]", "Bi": "6 O (2 at 2.09 and 4 at 2.10 Å) [BiO₆ octahedron, angles 83 to 93°]", "Ga": "6 O (4 at 2.00 and 2 at 2.02 Å) [GaO₆ octahedron]", "O1, O2 and O3": "1 Ga at 2.00 to 2.02 Å, 4 Li at 2.06 to 2.41 Å and 1 Bi at 2.09 to 2.10 Å"}, "shortest_distances_of_other_pairs_Å": {"Li–Li": 2.86, "Li–Ga": 2.92, "Li–Bi": 3.02, "Bi–Ga": 3.02}, "lowest_mixture_of_other_formulas": [{"formula": "Li3BiO4", "space_group": "P4_2/mnm", "share_of_atoms": 0.667, "formation_energy_eV_per_atom": -1.675, "structure_is_from": "the Materials Project"}, {"formula": "LiGaO2", "space_group": "Pna2_1", "share_of_atoms": 0.333, "formation_energy_eV_per_atom": -2.217, "structure_is_from": "the Materials Project"}], "energy_above_that_mixture_meV_per_atom": 9}, "notes_on_the_results": {"notes": ["Through their 6 O, Li1 to Li3 each share edges with 8 Li, 2 Bi and 2 Ga, and corners with 2 Li (Li–O–Li 173 to 175°), 2 Bi and 2 Ga. Through its 6 O, Li4 shares edges with 6 Li, 3 Bi and 3 Ga, and corners with 6 Li (Li–O–Li 173 to 175°). Through its 6 O, Bi shares edges with 9 Li and 3 Ga, and corners with 6 Li. Through its 6 O, Ga shares edges with 9 Li and 3 Bi, and corners with 6 Li.", "The formation energy is relative to bcc Li, rhombohedral Bi, α-Ga and O₂ molecules.", "No moments survive from a start with parallel spins.", "The band gap is indirect, from a point near k = (0.54, 0.54, −0.17) to Γ. The least direct gap lies at Γ. Here k is in the reciprocal axes of the conventional cell."]}, "run_times": {"relaxation_and_ground_state": ["The learned potential PET-MAD, first guess at the structure, which DFT may not use (12 atoms): 10 s on 4 vCPUs (AMD EPYC).", "r²SCAN single point, 3 runs (12 atoms): from 6 s (60 k-points) to 26 s (288 k-points) on 4 vCPUs, summing to 55 s.", "r²SCAN relaxation (12 atoms, 100 k-points, 5 steps): 21 s on 4 vCPUs (Intel Xeon).", "r²SCAN single point with band energies (12 atoms, 100 k-points, bands at 151 k-points): 13 s on 16 vCPUs (Intel Xeon).", "r²SCAN single point with band energies, 2 runs (12 atoms, 100 k-points): 7 s (bands at 39 k-points) and 14 s (bands at 10 k-points) on 4 vCPUs.", "r²SCAN+SOC single point with band energies (12 atoms, 60 k-points, bands at 12 k-points): 5 s on 16 vCPUs (AMD EPYC).", "Together these used 12 vCPU-minutes."]}}